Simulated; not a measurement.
{"material": "amorphous Mg₇₀Zn₂₇Ag₃", "nominal_atomic_percent": {"Ag": 3.0, "Mg": 70.0, "Zn": 27.0}, "how_its_cells_were_made": "The learned potential PET-MAD-S 1.6 cooled 6 melts of about 100 atoms (starting temperature 1100 to 1200 K) at 12 to 13 K/ps, with its pressure corrected to DFT's, to 45% of their starting temperature, and then to 300 K in a few ps. VASP, in r²SCAN at one k-point, without spin, then relaxed each glass's atoms and volume at 0 K. So fast a quench leaves more disorder than a real glass has, and the composition may really crystallise or unmix.", "cell": "Number 2 of 6. One cell's values scatter about the glass's.", "atoms_in_the_cell": {"Ag": 4, "Mg": 71, "Zn": 27}, "structure": {"method": "A learned potential's quench, relaxed in r²SCAN by VASP.", "cubic_cell_side_angstrom": 12.658, "positions_angstrom": {"Ag": [[5.41, 9.54, 2.94], [4.66, 3.12, 0.41], [10.85, 4.73, 4.43], [2.88, 6.88, 9.07]], "Mg": [[5.67, 10.55, 9.15], [8.13, 9.57, 2.7], [0.1, 9.16, 5.56], [0.03, 12.53, 9.25], [4.02, 3.62, 5.13], [8.99, 12.26, 3.38], [11.49, 4.23, 10.22], [1.69, 2.35, 0.49], [6.36, 3.46, 10.73], [1.45, 2.48, 10.04], [10.62, 3.21, 0.31], [12.24, 12.07, 3.92], [7.76, 6.57, 6.94], [6.36, 11.96, 1.54], [7.33, 6.85, 1.99], [1.69, 12.41, 11.67], [8.85, 5.38, 11.76], [3.37, 8.91, 5.05], [4.5, 0.86, 6.07], [3.58, 11.62, 3.45], [11.63, 0.53, 1.16], [5.7, 6.88, 4.63], [10.19, 8.29, 7.43], [1.46, 1.84, 7.02], [5.22, 8.19, 7.54], [10.35, 9.74, 10.07], [6.19, 0.9, 9.28], [7.75, 4.68, 4.0], [3.38, 4.75, 11.07], [6.54, 9.15, 0.13], [1.5, 9.28, 2.53], [9.52, 7.33, 4.57], [4.65, 8.12, 10.73], [4.16, 7.59, 1.52], [1.35, 4.77, 8.25], [2.81, 6.19, 3.94], [3.91, 3.04, 8.41], [0.96, 4.31, 5.31], [5.11, 4.85, 2.42], [11.05, 9.52, 2.9], [9.07, 1.86, 10.68], [11.29, 5.56, 7.07], [1.93, 8.22, 11.91], [7.23, 1.74, 4.73], [1.89, 11.67, 6.03], [11.19, 2.28, 8.07], [3.63, 10.39, 0.62], [7.47, 3.36, 1.09], [9.76, 2.43, 3.15], [12.55, 3.49, 2.63], [2.46, 9.48, 7.99], [9.28, 3.49, 6.13], [5.94, 5.9, 12.25], [7.9, 11.49, 11.2], [7.11, 9.41, 5.52], [7.68, 7.89, 9.98], [10.0, 10.65, 5.76], [3.27, 12.58, 8.84], [1.83, 1.45, 3.96], [12.31, 10.37, 0.18], [4.85, 1.77, 2.88], [0.15, 7.67, 8.73], [9.64, 8.32, 0.15], [10.18, 5.7, 2.02], [5.58, 5.72, 9.08], [6.43, 3.61, 7.0], [7.27, 12.14, 6.8], [1.59, 5.64, 1.02], [12.55, 6.77, 3.76], [9.71, 12.21, 8.6], [8.7, 4.49, 8.93]], "Zn": [[0.64, 10.04, 10.17], [8.72, 0.87, 0.84], [3.87, 5.81, 6.74], [3.16, 10.35, 10.51], [6.51, 1.17, 12.19], [1.49, 12.14, 1.74], [3.94, 1.72, 10.95], [5.01, 11.9, 11.4], [11.6, 5.78, 12.42], [10.31, 6.79, 9.78], [11.98, 12.62, 6.64], [1.46, 6.9, 6.37], [2.65, 3.73, 2.72], [8.12, 9.85, 8.11], [12.12, 10.33, 7.84], [4.68, 10.82, 6.48], [12.35, 7.72, 1.19], [9.72, 0.8, 5.76], [6.15, 11.81, 4.33], [11.98, 8.03, 11.32], [9.64, 11.1, 0.9], [8.32, 1.82, 7.92], [0.95, 5.8, 10.86], [11.85, 2.2, 5.22], [3.8, 0.5, 0.71], [10.6, 12.14, 11.39], [11.91, 1.59, 11.22]]}}, "density": {"method": "The volume that VASP's r²SCAN gave after the learned potential's quench.", "known_error": "Against 31 measured amorphous metals it was 3% high on average, and its root-mean-square error in a change was 9%.", "g_per_cm3": 3.21}, "resistivity": {"method": "Calculated by the Kubo–Greenwood formula, in r²SCAN without spin, by our plane-wave PAW DFT code, at 500 eV on a shifted 3×3×3 mesh. The formula's delta function is broadened to a half-width of 0.1 eV at 1/e of its height. The conductivity is averaged over the axes. The structure is VASP's relaxed one, with no thermal motion, so the temperature enters only by the Fermi function. Spin–orbit coupling, localisation beyond the cell, and a real sample's impurities, voids and surfaces are left out.", "known_error": "It narrowly missed our bar on 93 measured amorphous metals with under 40% of Mn, Fe and Co. It was about 10% low on average, and the root-mean-square error of the logarithm was 26% (32% among films), against 53% for one constant. By a split made afterwards, the 71 that are based on transition metals give 21% against 28%, with 83% of clearly different pairs in the right order, where our bar is 85%. All ten that measure over 300 µΩ cm came out at 0.4 to 0.7 of that. Only one of the 93 held nitrogen, and none was a boride or phosphide of an early transition metal.", "cautions": ["Some of these results are doubtful; see the notes after them."], "at_300_k_microohm_cm": 47.6, "at_other_broadenings_microohm_cm": {"0.05 eV": 55.2, "0.2 eV": 49.4, "0.4 eV": 54.7}, "notes_on_the_results": {"cautions": ["Among the 16 checked alloys that were calculated at under 100 µΩ cm, one constant did nearly as well as this method (27% against 24%), and so good a conductor can need a larger cell."]}}, "density_of_states": {"method": "Our sums over the same levels, in r²SCAN without spin, by our plane-wave PAW DFT code, each broadened by exp(−x²/s²) with s = 0.15 eV, and counting both spins.", "known_error": "It wasn't checked against measurements. A measured Sommerfeld coefficient is larger than the bare one, by the electrons' coupling to vibrations and spins.", "at_the_fermi_level_per_ev_and_atom": 0.35}, "run_times": ["r²SCAN ground state and Kubo–Greenwood sums in our DFT code (102 atoms): 190 s on 16 vCPUs (AMD EPYC)."]}